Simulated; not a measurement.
{"formula": "Nb2AlC", "space_group": "P6_3/mmc", "property": "sound speeds, the Debye temperature, and rough estimates of the thermal conductivity", "method": {"name": "Christoffel's equation for sound, starting from the crystal as relaxed in PBEsol", "program": "dft", "run_in": "PBEsol", "by_quantity": ["Debye temperature, longitudinal speed of sound, transverse speed of sound: PBEsol, from the elastic constants"], "in_general": "The elastic constants, from strained cells in the ground state's own method, give the speeds and the Debye temperature. Cahill's model gives the conductivity of a glass, and Slack's formula a rough one for the crystal, with no scattering calculated and the anharmonicity guessed from Poisson's ratio. In our test on 51 measured crystals, with r²SCAN's elastic constants, Slack's was typically off by a factor of 2.6, either way. The ground state's own program gives the stresses. Our own scripts fit the elastic constants to them, and apply the published formulas."}, "values": {"longitudinal_sound_speed_of_a_polycrystal_in_km/s": 7.3, "shear_sound_speed_of_a_polycrystal_in_km/s": 4.33, "Debye_mean_of_the_sound_speeds_in_km/s": 4.78, "highest_sound_speed_in_any_direction_in_km/s": 7.53, "lowest_sound_speed_in_any_direction_in_km/s": 3.86, "acoustic_impedance_of_a_polycrystal_in_MRayl": 47.5, "Debye_temperature_from_the_elastic_constants_in_K": 586, "least_lattice_thermal_conductivity_at_300_K_by_Cahill's_model_in_W/(m_K)": 1.21, "lattice_thermal_conductivity_at_300_K_by_Slack's_formula_in_W/(m_K)": null}, "structure": {"cell": {"a": 3.092, "c": 13.846}, "sites": [["Nb", "4f", "1/3", "2/3", 0.5888], ["Al", "2c", "1/3", "2/3", 0.25], ["C", "2a", 0, 0, 0]], "relaxed_in": "PBEsol", "starting_structure": "a calculated one from the Materials Project"}, "notes_on_the_results": {"notes": ["Sound, from the elastic constants by the DFT code's PBEsol: in a polycrystal 7.30 km/s lengthwise and 4.33 in shear, from a bulk modulus of 185 GPa, a shear modulus of 122 GPa and a density of 6.51 g/cm³. Its acoustic impedance is 47.5 MRayl.", "The three waves' speeds in km/s are 7.13, 4.75 and 4.24 along a; 6.86, 4.75 and 4.75 along c. Over all directions they range from 3.86 to 7.53.", "Debye temperature: 586 K, from a mean speed of 4.78 km/s, which is over the single crystal's directions and weights the slowest waves most.", "Cahill's model gives 1.21 W/(m K) at 300 K for the conductivity that its lattice would have as a glass, which is roughly the least that it could have.", "In PBEsol it is a metal, whose electrons carry and scatter heat, so Slack's estimate is left out."]}, "run_times": {"this_calculation": ["PBEsol relaxation in a fixed cell for the elastic constants, 4 runs (8 atoms, 2,420 k-points): from 5 s (3 steps) to 44 s (5 steps) on 16 vCPUs, summing to 88 s."]}}